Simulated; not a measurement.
{"formula": "Sc(H2PO4)3", "space_group": "R3c", "property": "electric field gradients and quadrupole couplings", "method": {"name": "r²SCAN", "program": "dft", "known_error": "In our tests on 74 crystals, 83 quadrupole couplings of various elements lay typically 10% from the measured ones, and within 25% four times in five, though small ones can be far off."}, "notes": ["The gradients are for atoms at rest. Vzz is the tensor's principal value of largest size. A coupling is the size of eQVzz/h, for the isotope's tabulated quadrupole moment Q (Stone, IAEA, INDC(NDS)-0833, 2021). A site's number counts its element's sites in the structure's order.", "Our tests had no ²H. Where water or a CH₃, NH₃ or NH₄ group turns, a measured coupling is an average, and can be far smaller.", "The remaining notes are on the crystal's structure and ground state.", "The gap in r²SCAN is typically 20 to 30% too narrow, by our tests."], "caution": "Some of these results are doubtful; see the notes after them.", "structure": {"cell": {"a": 8.3, "c": 26.02}, "sites": [["Sc", "6a", 0, 0, -0.0006], ["H", "18b", -0.0162, 0.4967, 0.019], ["H", "18b", 0.0526, 0.2615, 0.7622], ["P", "18b", 0.0105, 0.3314, 0.5836], ["O", "18b", 0.0327, 0.5022, 0.9498], ["O", "18b", 0.0541, 0.2285, 0.544], ["O", "18b", 0.1604, 0.4371, 0.622], ["O", "18b", 0.1798, 0.3813, 0.8889]], "relaxed_in": "r²SCAN", "starting_structure": "a calculated one from the Materials Project"}, "values": {"sites": {"Sc": {"Vzz_1e21_V_per_m2": 0.55, "asymmetry": 0.0, "Vzz_axis": "along c", "isotope": "45Sc", "quadrupole_coupling_size_MHz": 2.91, "highest_NQR_line_MHz": 0.624}, "H1": {"Vzz_1e21_V_per_m2": 3.45, "asymmetry": 0.11, "isotope": "2H", "quadrupole_coupling_size_MHz": 0.239, "highest_NQR_line_MHz": 0.186}, "H2": {"Vzz_1e21_V_per_m2": 3.4, "asymmetry": 0.12, "isotope": "2H", "quadrupole_coupling_size_MHz": 0.235, "highest_NQR_line_MHz": 0.184}, "P": {"Vzz_1e21_V_per_m2": -4.77, "asymmetry": 0.61}, "O1": {"Vzz_1e21_V_per_m2": -12.2, "asymmetry": 1.0, "isotope": "17O", "quadrupole_coupling_size_MHz": 7.53, "highest_NQR_line_MHz": 1.99}, "O2": {"Vzz_1e21_V_per_m2": 8.7, "asymmetry": 0.11, "isotope": "17O", "quadrupole_coupling_size_MHz": 5.38, "highest_NQR_line_MHz": 1.61}, "O3": {"Vzz_1e21_V_per_m2": 8.8, "asymmetry": 0.07, "isotope": "17O", "quadrupole_coupling_size_MHz": 5.44, "highest_NQR_line_MHz": 1.63}, "O4": {"Vzz_1e21_V_per_m2": 12.7, "asymmetry": 0.89, "isotope": "17O", "quadrupole_coupling_size_MHz": 7.87, "highest_NQR_line_MHz": 2.12}}}, "ground_state": {"method": "r²SCAN", "program": "dft", "energy_above_hull_meV_per_atom": 0, "magnetic_order": "none"}, "notes_on_the_results": {"notes": ["Where the asymmetry is near 1, Vzz's sign and axis say little."]}, "run_times": {"this_property": ["r²SCAN single point with electric field gradients (44 atoms, 108 k-points): 12 s on 16 vCPUs (AMD EPYC)."]}}